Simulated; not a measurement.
{"step": "CH2NH* → CHNH* + H*", "face": "Al₃Sc(111)", "about": "Part of a network of reactions for the thermal atomic layer deposition of Al3Sc on itself. The slab was cut from the crystal at rev-vdW-DF2's lattice (a = 4.094 Å), and is 7.3 Å thick, with its lowest 50% of atoms held and Al and Sc outermost. In rev-vdW-DF2 it had the lowest surface energy of 9 endings of 5 low-index faces that aren't polar, each in its smallest cell, at chemical potentials midway between those of the film's equilibria with its two neighbouring solids. In rev-vdW-DF2's tests of this slab with Cl, CO and an adatom, a finer k-mesh than the energies' moved an energy of adsorption by up to 0.03 eV (2.3%), a wider cell (where the site was the same) by 0.04 eV (2.8%), and more held layers by 0.11 eV (7.6%), where the percentages are of those energies' mean size.", "method": "Plane-wave PAW DFT in our DFT code. rev-vdW-DF2 made the structures and vibrations, from starts that learned potentials proposed, and r²SCAN+rVV10, optB88-vdW and RPBE are single points on those structures. optB88-vdW is close kin to rev-vdW-DF2, so their agreement shows little, and RPBE has no dispersion, so it binds large fragments too weakly. A star marks what is adsorbed. Each fragment is alone in its cell on a clean face, where a film that grows is crowded and rough. Energies are electronic, with no zero-point energy unless they say so. The slab is Al48Sc16, with its lowest 32 atoms held, in a cell of 1.16 nm² by 22.5 Å, with a dipole correction. Its k-mesh is 2×2 shifted for structures and 3×3 shifted for energies, which are extrapolated from a Gaussian smearing of 0.2 eV. Each energy had a search for lower electronic states. rev-vdW-DF2's also tested for a magnet, and the other methods have spin only where it found one. Wavenumbers are with the slab held still, so by the reduced mass the stretch of a bond to one of its atoms is too low, by up to about half where that atom is much the lighter. Reactants and products are each at their lowest found, and apart, from runs that aren't among those timed here. Free molecules and solids were relaxed in rev-vdW-DF2 too, in cells and meshes of their own, and each method has one cutoff for them and the slab. Atoms count as bonded within 1.22 times the sum of their covalent radii plus 0.1 Å, and hollows of different stacking aren't told apart.", "search": "The learned potential PET-MAD began 18 scans and 40 guesses with the bonds half made, and refined the lowest, which it also tried at 24 other places. Another learned potential climbed from 32 copies of the lowest tops. DFT tried 2 of the lowest paths, and a lower one may exist. Moves between sites and conformers are taken to be faster than the step. One calculator jumped between all these structures, which is the likely cause of any warning on its trajectory's energy.", "known_errors": ["Against 15 barriers of small molecules on Ru, Rh, Ir and NiAl, derived from measurements (three are those of functionals that match molecular beams, one of them RPBE), the mean absolute error was 0.41 eV (46% of the mean size) in rev-vdW-DF2, 0.50 (55%) in r²SCAN+rVV10, 0.35 (39%) in optB88-vdW and 0.16 (18%) in RPBE. On average rev-vdW-DF2 put the 7 from the gas 0.56 eV (77%) too low, the 5 splittings on the surface 0.29 eV (31%) too low and the 3 recombinations 0.28 eV (22%) too high. In rev-vdW-DF2, 29 differences between them of over 0.2 eV (0.87 on average) were 58% off, and 86% had the right sign. So rev-vdW-DF2 missed our pass mark (0.2 eV and 25%, with differences under 50% off and 85% right in sign). RPBE met it. Trends between faces are barely tested. No measured case had a halogen, a precursor or a large ligand, or was on Mo or a silicide.", "A random 162 steps were searched again on PET-MAD alone, about three times as hard and from another seed. In rev-vdW-DF2 its top was over 0.1 eV lower (about 14% of a typical barrier) in 24, and that much higher in 11. Only 10 of the lower ones were converged saddles that lead to the products, and those were at most 0.5 eV lower.", "As a test of the program alone, VASP made r²SCAN+rVV10 single points on the same structures for 1099 steps of smaller fragments without spin. Its barriers differed from our DFT code's by a mean 0.004 eV (0.6% of their mean size), and by at most 0.03."], "outcome": "The top is a saddle that was converged on DFT's forces, with a negative curvature along its mode. DFT relaxations from its two sides gave the structures before and after it. Those could stop at 0.05 eV/Å, so either may be a shelf and no true minimum.", "top_above_the_reactants_eV": {"rev-vdW-DF2": 0.65, "r²SCAN+rVV10": 0.71, "optB88-vdW": 0.67, "RPBE": 0.72, "range": "0.07 eV, 10% of their mean size (0.06 eV without RPBE)"}, "top_above_the_free_molecule_eV": {"rev-vdW-DF2": -1.46, "r²SCAN+rVV10": -1.6, "optB88-vdW": -1.45, "RPBE": -0.59, "range": "1.01 eV, 79% of their mean size (0.15 eV without RPBE)", "signs": "agree"}, "reaction_energy_eV": {"rev-vdW-DF2": 0.13, "r²SCAN+rVV10": 0.15, "optB88-vdW": 0.12, "RPBE": 0.2, "range": "0.08 eV, 53% of their mean size (0.03 eV without RPBE)", "signs": "agree"}, "rates": {"about": "By transition-state theory, at kT/h over the highest in free energy of the top and the two sides, with no tunnelling, diffusion or count of equivalent paths. Where two fragments meet, a constant is per site, and is to be multiplied by both coverages. The adsorbate's atoms vibrate harmonically on a rigid slab, with imaginary modes and those under 50 cm⁻¹ raised to that, which understates the entropy of what is loosely bound.", "°C": [200, 300, 400], "forward": {"rev-vdW-DF2_zero_point_change_to_the_top_eV": -0.13, "rev-vdW-DF2_prefactor_over_the_top_at_300_°C_per_s": "5.4e+12", "log10_rate_constant_per_s": {"rev-vdW-DF2": [7.2, 8.2, 8.9], "r²SCAN+rVV10": [6.5, 7.6, 8.4], "optB88-vdW": [7.0, 8.0, 8.7], "RPBE": [6.5, 7.6, 8.4], "range": [0.7, 0.6, 0.5], "range_without_RPBE": [0.7, 0.6, 0.5]}}, "backward": {"rev-vdW-DF2_zero_point_change_to_the_top_eV": -0.01, "rev-vdW-DF2_prefactor_over_the_top_at_300_°C_per_s": "7.8e+12", "log10_rate_constant_per_s": {"rev-vdW-DF2": [7.4, 8.4, 9.1], "r²SCAN+rVV10": [7.0, 8.0, 8.8], "optB88-vdW": [7.1, 8.1, 8.8], "RPBE": [7.5, 8.4, 9.1], "range": [0.5, 0.4, 0.3], "range_without_RPBE": [0.4, 0.4, 0.3]}}, "from_the_gas": {"about": "Of an ideal gas that is trapped at every collision, and then either leaves or takes this step, on 15 sites a nm².", "collisions_per_site_and_s_at_10_Pa": [15000.0, 14000.0, 13000.0], "log10_chance_per_collision": {"rev-vdW-DF2": [0.0, 0.0, 0.0], "r²SCAN+rVV10": [0.0, 0.0, 0.0], "optB88-vdW": [0.0, 0.0, 0.0], "RPBE": [0.0, 0.0, -0.2], "range": [0.0, 0.0, 0.2], "range_without_RPBE": [0.0, 0.0, 0.0]}}}, "in_rev-vdW-DF2": {"apart": {"CH2NH*": "C to 1 Al and 1 Sc; N to 1 Al and 1 Sc", "CHNH*": "C to 1 Al and 1 Sc; N to 1 Al and 1 Sc", "H*": "H to 2 Al and 1 Sc"}, "along_the_path": {"before": {"eV_against_the_top_on_the_structures_mesh": -0.57, "parting_C1–H2_Å": 1.11, "bonded": "C to 1 Al and 1 Sc; N to 1 Al and 1 Sc"}, "top": {"eV_against_the_top_on_the_structures_mesh": 0.0, "parting_C1–H2_Å": 1.64, "bonded": "C to 1 Al and 1 Sc; H to 1 Al and 1 Sc; N to 1 Al and 1 Sc"}, "after": {"eV_against_the_top_on_the_structures_mesh": -0.41, "parting_C1–H2_Å": 2.87, "bonded": "C to 1 Al and 1 Sc; H to 2 Al and 1 Sc; N to 1 Al and 1 Sc"}}, "at_the_top": {"bonds_to_the_slab_Å": {"C1–Al(s)": [2.03], "C1–Sc(s)": [2.38], "H2–Al(s)": [1.93], "H2–Sc(s)": [1.95], "N4–Al(s)": [1.95], "N4–Sc(s)": [2.33]}, "own_bonds_Å": {"C1–H3": 1.1, "C1–N4": 1.38, "N4–H5": 1.03}, "bader_charge_e": -1.79, "bader_charges_e": {"C1": -0.27, "H2": -0.48, "H3": 0.05, "N4": -1.45, "H5": 0.36}, "work_function_eV": {"clean": 4.43, "with_it": 4.03}, "d_band_centre_of_the_bonded_atoms_when_clean_eV": 1.95, "largest_move_of_a_slab_atom_Å": 0.18, "wavenumbers_cm-1": "849i 250 268 364 401 508 669 748 968 1097 1161 1285 1331 2992 3329", "structure_Å": "C1 0.00 0.00 1.49; H2 0.83 -1.37 1.14; H3 -0.19 -0.44 2.48; N4 0.70 1.19 1.45; H5 1.22 1.47 2.29; Sc(s) 1.75 -0.19 -0.12; Al(s) -1.27 -0.23 -0.08; Al(s) 0.36 -2.79 -0.08; Al(s) 0.38 2.42 -0.02"}}, "notes": ["No barrier was sought between the gas and its adsorbed state."], "run_times": ["a search for a fragment's poses with the learned potential PET-MAD (69 atoms): 231 s on 16 vCPUs (AMD EPYC).", "a search for a step's saddles with the learned potential PET-MAD (69 atoms): 333 s on 16 vCPUs (AMD EPYC).", "rev-vdW-DF2 search for a saddle and its ends in our DFT code, with the learned potential PET-MAD choosing the steps, 2 runs (69 atoms): 290 to 357 s each on 16 vCPUs (AMD EPYC).", "rev-vdW-DF2 relaxation of a slab in our DFT code (64 atoms): 17 s on 16 vCPUs (AMD EPYC).", "rev-vdW-DF2 single point on a slab in our DFT code, with a search for lower electronic states, 3 runs (64 to 69 atoms): 12 to 207 s each on 16 vCPUs (AMD EPYC).", "r²SCAN+rVV10 single point on a slab in our DFT code, with a search for lower electronic states, 2 runs (64 to 69 atoms): 69 to 100 s each on 16 vCPUs (AMD EPYC).", "optB88-vdW single point on a slab in our DFT code, with a search for lower electronic states, 2 runs (64 to 69 atoms): 29 to 36 s each on 16 vCPUs (AMD EPYC).", "RPBE single point on a slab in our DFT code, with a search for lower electronic states, 2 runs (64 to 69 atoms): 25 to 73 s each on 16 vCPUs (AMD EPYC).", "searches for saddles and their ends with a learned potential, and not DFT (69 atoms): 28 s on one shared H100.", "rev-vdW-DF2 force constants of an adsorbate by finite differences in our DFT code (69 atoms): 507 s on 16 vCPUs (Intel Xeon)."]}